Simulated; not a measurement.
{"formula": "PdTeO3", "space_group": "C2/m", "property": "refractive index and optical absorption", "method": {"name": "r²SCAN+rVV10 by independent particles, moved to HSE06's gap, without excitons, local fields, phonons or spin–orbit coupling", "program": "dft", "known_error": "In our tests on 54 crystals with direct gaps over 1.2 eV, it missed the refractive index measured below the gap by 3% on average, while Abbe numbers were about a quarter too high, and absorption near the edge was often only half the measured."}, "notes": ["The onsets share the error of HSE06's gap. We have no test on such crystals, and in our tests on nine compounds of Pd, Pt or Ir without moments, none an oxide, fluoride or chloride, HSE06 missed the measured gap by 0.3 eV on average, either way."], "caution": "Some of these results are doubtful; see the notes after them.", "values": {"refractive_index_at_long_wavelengths": 2.27, "electronic_permittivity": 5.16, "refractive_index_at_589_nm": 2.4, "refractive_index_at_589_nm_by_polarisation": {"perpendicular to the bc plane": 2.27, "along c": 2.37, "along b": 2.56}, "birefringence_at_long_wavelengths": 0.224, "birefringence_at_589_nm": 0.289, "abbe_number": null, "onset_of_direct_absorption_at_1_per_μm_eV": 2.67, "onset_above_band_gap_eV": 0.91, "onset_of_direct_absorption_at_10_per_μm_eV": 3.31, "direct_absorption_at_589_nm_per_μm": 0.16, "efficiency_of_an_ideal_solar_cell_0.5_μm_thick_by_direct_absorption_percent": 8.9}, "structure": {"cell": {"a": 6.411, "b": 7.233, "c": 7.358, "beta": 117.19}, "sites": [["Pd", "4e", 0.25, 0.25, 0], ["Te", "4i", 0.1749, 0, 0.3614], ["O", "4i", 0.1202, 0, 0.8832], ["O", "8j", 0.1917, 0.3022, 0.7119]], "relaxed_in": "r²SCAN+rVV10", "starting_structure": "a guess, made by putting other elements into another crystal's structure, and relaxing or resizing it with learned potentials"}, "ground_state": {"method": "r²SCAN+rVV10", "program": "dft", "energy_above_hull_meV_per_atom": 98, "magnetic_order": "none"}, "notes_on_the_results": {"notes": ["Every transition is moved up by 1.34 eV, which makes the least direct gap 1.76 eV, as in HSE06. That is also its band gap.", "The transition across r²SCAN+rVV10's least direct gap, at Γ, is forbidden or nearly so: its Kane energy 2|p|²/m is under 0.01 eV. No transition at that point up to 3.0 eV higher has a mean Kane energy of 1 eV.", "Direct absorption that is under 1 per μm, but can still matter in a thick piece, begins at the least direct gap of 1.76 eV.", "Some polarisation reaches 1 per μm at 2.61 eV, and at 2.99 eV all of them do, a spread of 0.38 eV. The first polarisation lies at 45° from a and the last nearly perpendicular to the ab plane, 51° apart.", "Up to 9 eV, the mean ε₂, smoothed by 0.1 eV, has peaks of 2.2 at 3.5 eV, 3.3 at 4.2 eV, 6.3 at 5.8 eV and 5.9 at 8.4 eV.", "Light of 589 nm lies above the direct gap, so the index there is the real part of a complex one, which we haven't tested and which can change fast with the wavelength. The mean index rises by 0.1241 from 656 to 486 nm, for an Abbe number of 11.3, which doesn't count, since the crystal absorbs at or near those wavelengths.", "Sunlight (AM1.5G) offers 20.9 mA/cm² above the band gap of 1.76 eV, of which a film 500 nm thick on a mirror, with no reflection at its front, absorbs 6.8. With only the radiative loss of a perfect absorber with that gap, a film's efficiency would be 8.9%. That is as uncertain as the absorption near the edge.", "The shift exceeds the gap that it corrects, so the strength of the absorption near the edge is uncertain. Local fields would lower the index and the absorption most for light polarised perpendicular to its layers. In our tests on four layered semiconductors, that index less the one within the layers was 0.2 to 0.6 too high, so a large birefringence may be half the real one, and a small one many times too small or of the wrong sign. If p, d or f levels of Te form a band edge, spin–orbit coupling mixes them, which can brighten a weak or forbidden transition, though not one that parity forbids, and can shrink the spread between polarisations.", "The remaining notes are on the crystal's structure and ground state.", "Another structure of this formula, one built by analogy with a form of PdSeO₃, in space group P2_1/m, lies 28 meV per atom below the crystal.", "In r²SCAN+rVV10, a gap as narrow as this crystal's is often half the real one, or less."]}, "run_times": {"this_property": ["HSE06 single point with band energies (10 atoms, 96 k-points, bands at 3 k-points): 34 s on 16 vCPUs (Intel Xeon).", "r²SCAN+rVV10 single point with independent-particle optics (10 atoms, 243 k-points, 95 bands, k·p interpolation between the k-points): 84 s on 4 vCPUs (Intel Xeon).", "r²SCAN+rVV10 single point with independent-particle optics (10 atoms, 243 k-points, 1 k-point for the optics, 23 empty bands): 36 s on 4 vCPUs (Intel Xeon).", "Together these used 17 vCPU-minutes."]}}